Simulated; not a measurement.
{"material": "amorphous SiO₂/largely crystalline HfO₂ with an oxide layer of Ta, at 10.9×10¹⁴ cations/cm²", "family": "thinner and thicker dipole layers between amorphous silica and largely crystalline hafnia", "design": {"dopant": "Ta", "codopant": null, "share": 50, "cations": 12}, "added_cations_1e14_per_cm2": {"Ta": 10.88}, "method": "Learned potentials made this structure. NEP89 quenched the two films, and PET-MAD relaxed them, and then, with every mass set to 25 u, melted the middle of the stack at 5000 K, held it at 3200 K for 4.5 ps, cooled it to 1400 K in 9 ps and then to 100 K, and relaxed it. r²SCAN at 500 eV (PAW, Γ point, dipole correction) then relaxed it for up to 12 steps, towards 0.12 eV/Å. Atoms tagged 0 stayed where the potentials put them, and those tagged 2 moved as one body. The undoped stacks' and crystalline oxides' values were calculated beforehand in the DFT code, with the same PAW files. A threshold shift is the vacuum step of a blank, which is the same stack with a layer of HfO₂, less this stack's. The blank's layer has as many cations as this one. What HSE06 adds to the blank is taken from a blank with eight. No cell was tested for whether bonds still join the silica to the hafnia.", "check_against_measurements": "At this dose the method failed its check. With La, Al and Y, mean shifts from the blank were 0.37 V off, where predicting no shift gives 0.29, though the three came out in the measured order. From the stack with no layer, which wasn't the check's zero, they were 0.20 V off. The measured values were interpolated or scaled from other doses, and the other elements and quantities are unchecked at this one. Measured with Ta alone, in other stacks: about +0.1 V from a cap of unknown dose (Sato et al., VLSI Symposium 2008).", "limits": "There is no silicon channel, gate metal or fixed charge, and the layer was put at the interface by hand. The potentials have no explicit long-range electrostatics. PET-MAD's energies favour large dipoles more than r²SCAN's do, so it probably exaggerates differences between layers. The slab's free faces can set its gap. The melt's height is fixed by an assumed volume for each oxide, which the added thickness mostly repeats.", "note": "This is one small glass. Its step scatters from glass to glass by 0.6 to 1.2 V, depending on the layer, so only the mean of many is a prediction. A state's shares are as the DFT code divides it among the atoms, and another division would give other shares.", "zero_of_the_shifts": "The blank only adds HfO₂ to HfO₂, which should shift nothing, yet its vacuum step lies 0.41 ± 0.05 V from that of the stack with no layer, for an unknown cause. So the zero of these shifts is unsure by about that much, and those from the blank were mostly more negative than the measured ones. This layer's mean shift is negative from the blank and positive from the stack with no layer, so the calculation doesn't show which way it moves a threshold.", "threshold_shift_of_all_cells_V": {"mean": -0.365, "standard_error": 0.061, "cells": 128, "mean_from_the_stack_with_no_layer": 0.045}, "r2SCAN": {"vacuum_step_hafnia_less_silica_eV": -2.09, "slab_gap_eV": 3.275, "highest_filled_state_shares": {"Si": 0.01, "O": 0.96, "Hf": 0.0, "Ta": 0.03}, "lowest_empty_state_shares": {"Si": 0.0, "O": 0.35, "Hf": 0.05, "Ta": 0.59}, "threshold_shift_V": 0.432, "largest_force_left_eV_per_angstrom": 0.1, "dopants": {"Ta": {"effective_coordination_number": 5.07, "oxygen_bond_angstrom": 1.949, "share_of_its_oxygens_on_Si": 0.1, "share_of_its_oxygens_on_Hf": 0.49}}, "Si_O_Si_bridges": 46, "oxygens_on_one_Si": 4, "O_O_bonds": 0}, "structure_from_the_learned_potentials": {"cell_angstrom": [10.5, 10.5, 31.0], "elements": "Si O Si Si Si O O O O Si O O Si O O O O O Si O O Si O O Si Si O Si O Si O O O O Si O O Si O Si O O O Si Si O Si Si Si O Si O O O Si O O O O O O O O Si O O O O O Si O O Hf O Hf O O O O O O Hf O O O Hf Hf O Hf O O Hf Hf Hf O O Hf O Hf O O Hf Hf Hf O Hf O O O Hf O O Hf Hf Hf O O O O O O Hf O O Hf O O O O O O O O O O Hf O O Hf Hf O O O O Ta O O O O O Ta O O Ta O Ta O O O O Ta O O Ta Ta O O O O O O Ta O O O O O O Ta O O Ta Ta O O Ta", "tags": "000010011100010000011100110110011101101110000110110000111001101111001000221212122212212122222111211121122122221122122121122111222221111112111111111111111111111111111111111111111111111111", "positions_angstrom": [[8.664, 9.329, 6.189], [10.185, 8.838, 6.128], [7.684, 6.596, 6.042], [7.259, 2.282, 8.468], [8.927, 8.512, 11.089], [2.057, 10.131, 6.11], [5.978, 1.662, 7.674], [2.7, 5.295, 10.931], [4.358, 6.531, 12.456], [2.807, 2.388, 9.024], [9.453, 3.037, 5.195], [3.985, 9.291, 7.585], [4.941, 5.082, 6.215], [10.193, 0.131, 9.182], [10.035, 4.465, 7.444], [1.264, 8.725, 8.173], [8.048, 9.364, 7.709], [1.68, 3.224, 8.241], [7.469, 8.053, 8.508], [3.56, 9.514, 12.408], [3.724, 7.397, 9.782], [2.026, 9.875, 12.112], [6.226, 5.941, 5.699], [8.746, 0.332, 5.578], [5.292, 4.346, 9.115], [4.012, 6.216, 10.904], [8.416, 2.32, 7.352], [9.194, 0.796, 10.301], [4.193, 3.172, 9.242], [5.539, 1.998, 6.128], [4.389, 0.881, 5.858], [0.631, 6.151, 12.355], [10.306, 8.227, 10.263], [7.846, 1.431, 9.698], [3.386, 0.126, 6.899], [2.222, 2.035, 10.466], [0.43, 4.907, 9.905], [2.026, 5.938, 6.062], [8.734, 10.108, 11.304], [5.053, 9.625, 11.737], [6.783, 3.724, 9.008], [6.88, 1.986, 5.205], [7.811, 8.13, 5.44], [4.512, 8.522, 8.886], [0.859, 4.606, 8.358], [10.076, 1.882, 11.095], [1.099, 2.094, 11.619], [1.22, 8.806, 6.552], [1.18, 5.011, 11.366], [5.259, 5.324, 10.381], [9.922, 4.499, 5.815], [8.8, 5.603, 5.42], [1.813, 5.718, 7.663], [5.887, 7.891, 8.367], [0.147, 7.501, 13.089], [1.098, 3.607, 12.196], [9.107, 7.24, 18.305], [4.932, 5.23, 7.818], [3.539, 5.602, 5.597], [1.851, 9.806, 10.495], [1.539, 0.868, 12.602], [0.9, 5.006, 5.299], [4.906, 9.65, 10.098], [0.67, 9.359, 9.503], [7.802, 7.962, 10.076], [9.131, 7.821, 12.534], [4.967, 3.49, 5.904], [1.839, 7.519, 5.809], [1.098, 8.768, 12.802], [8.409, 1.913, 5.781], [7.998, 6.759, 7.656], [3.024, 1.074, 8.143], [6.026, 5.268, 24.279], [7.138, 3.518, 23.989], [5.259, 3.144, 18.118], [9.859, 0.015, 23.791], [6.011, 5.214, 22.172], [7.468, 1.769, 25.803], [2.73, 6.004, 15.108], [4.659, 1.765, 25.755], [9.858, 3.511, 23.787], [3.362, 0.015, 25.378], [3.44, 9.488, 18.769], [1.89, 0.014, 23.986], [7.139, 0.02, 23.989], [5.203, 10.256, 18.052], [0.774, 1.765, 24.268], [9.011, 5.343, 20.632], [0.776, 8.765, 24.271], [2.217, 8.766, 25.801], [2.217, 1.768, 25.794], [8.614, 3.515, 25.376], [0.776, 5.264, 24.269], [6.977, 1.527, 20.41], [9.659, 1.977, 16.615], [3.055, 8.901, 21.488], [6.027, 8.769, 24.277], [5.938, 5.253, 18.277], [10.115, 7.018, 21.503], [8.278, 7.823, 21.388], [4.61, 0.018, 23.795], [2.944, 6.803, 21.846], [8.083, 5.521, 18.65], [8.613, 0.017, 25.378], [7.47, 5.266, 25.805], [10.112, 0.052, 21.589], [9.911, 1.766, 25.747], [4.66, 5.267, 25.754], [1.888, 7.015, 23.987], [6.023, 1.768, 24.278], [5.233, 8.201, 17.453], [0.903, 3.48, 20.198], [3.362, 7.014, 25.379], [3.36, 3.515, 25.378], [4.378, 10.338, 21.72], [9.857, 7.014, 23.787], [4.66, 8.765, 25.751], [4.545, 6.951, 20.478], [2.217, 5.265, 25.8], [3.601, 3.151, 19.577], [6.082, 3.394, 20.095], [8.616, 7.016, 25.379], [7.47, 8.772, 25.804], [5.755, 0.096, 16.04], [4.636, 3.489, 21.558], [0.599, 5.374, 22.241], [4.609, 7.016, 23.794], [9.912, 5.263, 25.744], [4.609, 3.515, 23.795], [1.889, 3.517, 23.982], [9.912, 8.76, 25.747], [5.778, 8.787, 22.236], [9.523, 9.724, 16.017], [3.301, 4.918, 21.8], [5.841, 1.709, 22.121], [6.429, 7.063, 21.524], [7.328, 9.492, 17.847], [7.138, 7.019, 23.994], [1.765, 8.884, 19.518], [9.979, 3.67, 21.572], [6.851, 7.301, 19.494], [8.689, 2.28, 21.074], [5.581, 5.795, 15.122], [0.444, 8.808, 22.28], [8.368, 8.896, 19.407], [8.188, 10.285, 20.785], [4.051, 1.407, 17.544], [0.145, 7.396, 14.703], [6.415, 2.949, 13.868], [0.341, 5.786, 16.776], [2.77, 2.006, 16.255], [6.253, 3.322, 16.371], [3.324, 1.619, 21.486], [2.047, 2.078, 19.982], [3.172, 6.299, 18.008], [10.068, 7.687, 16.478], [1.532, 1.61, 18.177], [6.258, 8.401, 14.727], [10.164, 8.658, 20.061], [0.844, 8.767, 17.569], [9.776, 3.913, 16.466], [5.547, 0.508, 12.558], [6.034, 8.432, 12.194], [7.4, 9.457, 15.764], [0.034, 0.434, 17.132], [6.44, 1.518, 18.447], [9.495, 10.471, 18.619], [3.984, 1.74, 14.852], [3.589, 3.803, 16.891], [7.265, 5.711, 13.325], [9.266, 3.951, 18.318], [5.907, 6.924, 13.527], [1.586, 0.608, 15.871], [1.548, 7.026, 20.445], [8.112, 5.217, 16.599], [8.901, 3.841, 14.82], [7.591, 0.368, 14.481], [1.253, 0.206, 20.312], [5.858, 1.238, 14.264], [5.571, 10.394, 20.115], [8.287, 7.699, 15.944], [2.292, 5.253, 16.585], [4.893, 6.822, 18.564], [0.517, 1.799, 22.158], [1.268, 3.51, 16.085], [6.985, 4.475, 15.047]]}, "structure_after_r2SCAN": {"cell_angstrom": [10.5, 10.5, 31.0], "elements": "Si O Si Si Si O O O O Si O O Si O O O O O Si O O Si O O Si Si O Si O Si O O O O Si O O Si O Si O O O Si Si O Si Si Si O Si O O O Si O O O O O O O O Si O O O O O Si O O Hf O Hf O O O O O O Hf O O O Hf Hf O Hf O O Hf Hf Hf O O Hf O Hf O O Hf Hf Hf O Hf O O O Hf O O Hf Hf Hf O O O O O O Hf O O Hf O O O O O O O O O O Hf O O Hf Hf O O O O Ta O O O O O Ta O O Ta O Ta O O O O Ta O O Ta Ta O O O O O O Ta O O O O O O Ta O O Ta Ta O O Ta", "tags": "000010011100010000011100110110011101101110000110110000111001101111001000221212122212212122222111211121122122221122122121122111222221111112111111111111111111111111111111111111111111111111", "positions_angstrom": [[8.664, 9.329, 6.189], [10.185, 8.838, 6.128], [7.684, 6.596, 6.042], [7.259, 2.282, 8.468], [8.921, 8.524, 11.058], [2.057, 10.131, 6.11], [5.978, 1.662, 7.674], [2.659, 5.258, 10.849], [4.2, 6.636, 12.357], [2.813, 2.391, 9.018], [9.453, 3.037, 5.195], [3.985, 9.291, 7.585], [4.941, 5.082, 6.215], [10.172, 0.135, 9.151], [10.035, 4.465, 7.444], [1.264, 8.725, 8.173], [8.048, 9.364, 7.709], [1.68, 3.224, 8.241], [7.469, 8.053, 8.508], [3.523, 9.53, 12.39], [3.679, 7.398, 9.721], [1.993, 9.9, 12.085], [6.226, 5.941, 5.699], [8.746, 0.332, 5.578], [5.295, 4.345, 9.112], [3.941, 6.211, 10.82], [8.416, 2.32, 7.352], [9.19, 0.805, 10.279], [4.202, 3.168, 9.24], [5.539, 1.998, 6.128], [4.389, 0.881, 5.858], [0.61, 6.162, 12.295], [10.296, 8.234, 10.238], [7.826, 1.42, 9.697], [3.386, 0.126, 6.899], [2.235, 2.045, 10.467], [0.381, 4.89, 9.891], [2.026, 5.938, 6.062], [8.753, 10.116, 11.292], [4.98, 9.689, 11.664], [6.787, 3.727, 9.012], [6.88, 1.986, 5.205], [7.811, 8.13, 5.44], [4.512, 8.522, 8.886], [0.859, 4.606, 8.358], [10.077, 1.902, 11.05], [1.09, 2.105, 11.594], [1.22, 8.806, 6.552], [1.147, 4.999, 11.331], [5.228, 5.336, 10.376], [9.922, 4.499, 5.815], [8.8, 5.603, 5.42], [1.813, 5.718, 7.663], [5.887, 7.891, 8.367], [0.125, 7.513, 13.011], [1.091, 3.612, 12.19], [8.805, 7.245, 18.051], [4.932, 5.23, 7.818], [3.539, 5.602, 5.597], [1.825, 9.839, 10.474], [1.504, 0.882, 12.591], [0.9, 5.006, 5.299], [4.837, 9.694, 10.042], [0.653, 9.373, 9.481], [7.786, 7.966, 10.073], [9.101, 7.817, 12.494], [4.967, 3.49, 5.904], [1.839, 7.519, 5.809], [1.073, 8.779, 12.756], [8.409, 1.913, 5.781], [7.998, 6.759, 7.656], [3.024, 1.074, 8.143], [5.666, 5.323, 23.936], [6.778, 3.573, 23.645], [4.984, 3.173, 17.778], [9.499, 0.071, 23.448], [5.666, 5.259, 21.828], [7.108, 1.824, 25.459], [2.477, 5.981, 14.786], [4.3, 1.82, 25.411], [9.498, 3.566, 23.444], [3.002, 0.07, 25.034], [3.13, 9.56, 18.523], [1.53, 0.07, 23.642], [6.779, 0.075, 23.646], [4.89, 10.3, 17.746], [0.414, 1.82, 23.925], [8.638, 5.352, 20.348], [0.416, 8.82, 23.927], [1.858, 8.821, 25.457], [1.857, 1.823, 25.451], [8.254, 3.57, 25.032], [0.416, 5.319, 23.926], [6.678, 1.556, 20.082], [9.399, 2.008, 16.369], [2.72, 8.933, 21.206], [5.667, 8.824, 23.934], [5.616, 5.284, 17.936], [9.79, 7.073, 21.187], [7.945, 7.819, 21.031], [4.25, 0.073, 23.451], [2.634, 6.816, 21.535], [7.738, 5.538, 18.366], [8.253, 0.073, 25.034], [7.11, 5.322, 25.462], [9.744, 0.169, 21.222], [9.552, 1.821, 25.404], [4.3, 5.322, 25.41], [1.528, 7.07, 23.644], [5.664, 1.824, 23.935], [4.888, 8.273, 17.146], [0.589, 3.595, 19.876], [3.002, 7.07, 25.036], [3.0, 3.57, 25.034], [4.038, 10.379, 21.38], [9.497, 7.069, 23.444], [4.3, 8.82, 25.407], [4.205, 6.98, 20.147], [1.857, 5.32, 25.456], [3.311, 3.189, 19.3], [5.83, 3.444, 19.76], [8.256, 7.071, 25.035], [7.11, 8.827, 25.461], [5.52, 0.204, 15.78], [4.343, 3.54, 21.207], [0.244, 5.405, 21.907], [4.249, 7.071, 23.451], [9.552, 5.319, 25.401], [4.249, 3.571, 23.452], [1.529, 3.572, 23.639], [9.552, 8.816, 25.403], [5.437, 8.831, 21.89], [9.276, 9.772, 15.838], [2.969, 4.937, 21.5], [5.539, 1.777, 21.788], [6.083, 7.107, 21.183], [7.036, 9.522, 17.558], [6.778, 7.074, 23.651], [1.473, 8.944, 19.3], [9.641, 3.723, 21.218], [6.5, 7.362, 19.161], [8.473, 2.149, 20.777], [5.395, 5.848, 14.927], [0.071, 8.884, 21.944], [8.056, 8.93, 19.13], [7.782, 10.255, 20.52], [3.749, 1.444, 17.246], [0.09, 7.433, 14.622], [6.213, 3.087, 13.525], [0.067, 5.763, 16.569], [2.504, 2.046, 15.928], [6.007, 3.26, 16.023], [3.016, 1.666, 21.208], [1.718, 2.16, 19.752], [2.852, 6.344, 17.69], [9.812, 7.731, 16.291], [1.227, 1.685, 17.953], [5.982, 8.503, 14.578], [9.846, 8.726, 19.756], [0.551, 8.851, 17.381], [9.515, 3.948, 16.247], [5.433, 0.61, 12.396], [5.989, 8.502, 12.072], [7.196, 9.562, 15.523], [-0.219, 0.504, 16.951], [6.158, 1.549, 18.13], [9.16, 10.588, 18.42], [3.745, 1.824, 14.551], [3.322, 3.832, 16.602], [7.117, 5.789, 13.15], [8.898, 3.942, 18.077], [5.762, 7.016, 13.378], [1.327, 0.626, 15.665], [1.219, 7.063, 20.166], [7.846, 5.262, 16.343], [8.696, 3.891, 14.577], [7.403, 0.505, 14.289], [0.941, 0.27, 20.03], [5.677, 1.397, 14.079], [5.248, 10.478, 19.798], [8.093, 7.77, 15.599], [2.021, 5.264, 16.272], [4.575, 6.869, 18.227], [0.262, 1.882, 21.803], [1.0, 3.523, 15.802], [6.783, 4.523, 14.755]]}, "run_times": ["melt and quench of 2 cells with the learned potential PET-MAD, 64 runs (186 atoms): 2,757 to 5,511 s each on 4 vCPUs (AMD EPYC, Intel Xeon).", "r²SCAN relaxation, 128 runs (186 atoms): 140 to 1,916 s each on 16 vCPUs (AMD EPYC, Intel Xeon).", "HSE06 single point, 4 runs (186 atoms): 699 to 1,373 s each on 16 vCPUs (AMD EPYC, Intel Xeon)."]}